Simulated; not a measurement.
{"film": "amorphous In–Ga–Zn oxide (In:Ga:Zn = 3:2:1)", "defect": "an oxygen vacancy", "method": "Plane-wave PAW DFT in VASP 6.6.1, with the potentials In_d, Ga_d_GW, Zn, O and H, at 450 eV, in a periodic amorphous cell of about 72 metal atoms, made self-consistent at the one k-point (¼, ¼, ¼). Each run begins with a rough one in PBEsol, which in a charged cell gives a BRMIX warning, as it starts from neutral atoms. Every run is a single point at a structure that r²SCAN relaxed in our DFT code, in a cell that a learned potential had quenched. A defect's structure is a minimum from a search about one site. It needn't be the lowest there, nor its charge the stable one. The cell has one defect for about 100 O, and a uniform background cancels any charge. Its O are matched to the perfect film's by the least movement, which also names any vacant site, and a distance from the defect is from the nearest of that site and its H. The O K edge is the absorption of X-rays by one O's 1s electron, in the dipole approximation, as the mean of three polarisations. The cell is made self-consistent, without spin, with a whole 1s electron or half of one taken from that O and from the cell, in the meta-GGA r²SCAN or LAK. With that density held, the empty levels are found at four special k-points. A line's energy is its level, plus the cost in total energy of the whole hole in the same functional, plus one constant for each method, which puts crystalline ZnO's highest peak at 537.6 eV, the median of seven published spectra, which span 1.1 eV. Lines are Gaussians, 1 eV wide at half height, and there are no vibrations or excitations of a second electron. Everything is for 528 to 548 eV. The edge is where the cross-section first reaches 0.25 Mb, the mean energy is weighted by it, and a peak is a maximum that stands out by 3% of the highest. An initial-state shift is the depth of r²SCAN's 1s level with no hole, less the mean in the perfect cell. For that, the levels of the half of the atoms that lie furthest from the defect are aligned with the perfect cell's. The O is the hydroxyl's, or at a vacancy the one within 4 Å whose level the vacancy changes most, up or down. It's compared with the O at the same site of the perfect film. A film's spectrum would be the mean over all its O. The initial-state shifts aren't corrected for the charged defect's periodic images or background. In, Ga and Zn count as bonded to O within 2.65, 2.35 and 2.5 Å, and to H within 2.45, 2.2 and 2.25, and H to O within 1.3.", "film's_making": "The film is modelled by 8 cubic, periodic and stoichiometric cells of 174 atoms, with no surface and no hydrogen of their own. A learned potential cooled each from a melt, at 10 K/ps from 1,900 to 700 K, at no pressure. r²SCAN relaxed the cells to zero pressure, though a cube keeps a shear stress of about 1 GPa, and aged them: it put a vacancy (neutral, and +2) or a proton at each O, or a hydride beside each metal atom, relaxed, undid that and relaxed again, and kept any form that was over 0.04 eV lower with no O–O or metal–metal bond. A wider search can still find lower ones. A sputtered or ALD film isn't made so, and its structure may differ.", "known_errors": "At three sites in r²SCAN with a whole hole, a 3×3×3 mesh in place of the four k-points changed the cross-section by 1% on average, and moved the edge and peaks by at most 0.1 eV, though a faint peak can come or go. No larger cell was tried, and no second code has repeated a spectrum.", "lab_check": "Six measured peaks of crystalline β-Ga₂O₃, In₂O₃ and Mg(OH)₂ were compared with our nearest ones. On the scale that we had fixed beforehand, from the highest peaks of ZnO and MgO, r²SCAN's with a whole hole were 1.0 eV off on average, or 30% of the peaks' spacing, which misses our bar of 15%. That matched different peaks of MgO, so after seeing the spectra we set the scale here on ZnO alone. On it the miss is 0.5 eV (15%) with a whole hole in either functional, which is no fresh test. Half a hole does as well on the oxides, but gives no separate first peak in the hydroxide. The heights weren't checked, and we found no measured spectrum of a film like these or of a defect.", "series": "O K edges: oxygen vacancies in amorphous In–Ga–Zn oxide (In:Ga:Zn = 3:2:1)", "cell": {"name": "cell 2, site 109", "atoms_with_no_defect": "In36 Ga24 Zn12 O102", "side_Å": 13.08, "film's_density_g/cm³": 6.15}, "charge": "+2", "metals_about_the_vacant_site_in_the_perfect_film": "In3Ga", "atoms_within_4_Å_of_the_defect_or_described_below,_by_their_numbers_in_this_cell,_xyz_in_Å": "the vacant site: 0.00 0.00 0.00; O 126: 1.97 -0.14 -0.52; Ga 37: 1.22 1.58 -0.75; In 21: -0.75 -0.72 -2.09; In 13: -1.95 1.09 0.80; O 99: -0.47 2.38 -0.14; O 152: 0.34 1.07 -2.37; O 77: -2.37 0.31 -1.15; O 113: 0.28 -1.92 1.91; In 26: 2.14 -1.42 1.14; O 119: -1.16 -2.50 -0.90; Zn 69: -1.46 -2.25 1.10; O 144: -0.73 1.50 2.44; O 125: 1.92 2.20 1.04; O 158: -2.64 -0.70 1.54; O 135: 0.81 -1.94 -2.76; Zn 64: 0.22 3.07 1.71; In 35: 0.75 -3.49 -1.38", "about_this_form": ["The film doesn't go back once this defect is undone, so its changes include a lasting rearrangement."], "O": "atom 144", "is": "the most changed O within 4 Å", "neighbours_(and_how_many_O_each_metal_has)": "Ga at 1.81 Å (4 O), Zn at 1.98 Å (5 O), In at 2.09 Å (5 O)", "from_the_defect_Å": 2.96, "in_the_perfect_film": "Ga at 1.86 Å (4 O), Zn at 2.10 Å (5 O), In at 2.13 Å (6 O), In at 2.44 Å (5 O)", "moved_from_there_Å": 0.72, "initial-state_shift_in_r²SCAN_eV": -0.62, "of_which_the_change_from_the_perfect_film_eV": -0.78, "absorption_in_the_perfect_film": {"cross-section_in_Mb_at_every_0.5_eV_from_528_eV": {"r²SCAN, whole hole": "0.00 0.00 0.00 0.00 0.00 0.00 0.02 0.08 0.20 0.41 0.74 1.03 1.12 1.04 0.86 0.75 0.68 0.68 0.71 0.72 0.73 0.75 0.82 0.84 0.73 0.58 0.49 0.42 0.37 0.34 0.30 0.28 0.29 0.29 0.29 0.28 0.25 0.26 0.30 0.33 0.34", "r²SCAN, half a hole": "0.00 0.00 0.00 0.00 0.00 0.02 0.06 0.12 0.21 0.39 0.65 0.89 0.99 1.04 1.07 0.90 0.76 0.79 0.86 0.86 0.84 0.93 1.08 1.06 0.91 0.81 0.71 0.59 0.50 0.42 0.37 0.38 0.38 0.36 0.34 0.30 0.29 0.31 0.35 0.36 0.36", "LAK, whole hole": "0.00 0.00 0.00 0.00 0.00 0.00 0.02 0.09 0.23 0.44 0.77 1.03 1.10 0.98 0.80 0.73 0.69 0.67 0.67 0.68 0.68 0.69 0.76 0.80 0.72 0.58 0.48 0.41 0.36 0.33 0.30 0.28 0.29 0.29 0.29 0.28 0.26 0.26 0.30 0.33 0.34"}, "peaks_in_eV_(and_Mb)": {"r²SCAN, whole hole": "534.0 (1.12), 539.3 (0.85)", "r²SCAN, half a hole": "534.8 (1.08), 537.2 (0.87), 539.2 (1.10)", "LAK, whole hole": "533.9 (1.10), 539.4 (0.80)"}, "edge_eV": {"r²SCAN, whole hole": 532.15, "r²SCAN, half a hole": 532.12, "LAK, whole hole": 532.06}, "mean_energy_eV": {"r²SCAN, whole hole": 538.29, "r²SCAN, half a hole": 538.6, "LAK, whole hole": 538.28}}, "absorption_with_the_defect": {"cross-section_in_Mb_at_every_0.5_eV_from_528_eV": {"r²SCAN, whole hole": "0.00 0.00 0.00 0.00 0.00 0.02 0.07 0.17 0.29 0.43 0.57 0.71 0.84 0.97 0.96 0.79 0.71 0.68 0.62 0.62 0.71 0.78 0.75 0.68 0.67 0.68 0.64 0.60 0.53 0.44 0.37 0.35 0.34 0.32 0.33 0.35 0.36 0.34 0.35 0.35 0.32", "r²SCAN, half a hole": "0.00 0.00 0.00 0.01 0.02 0.06 0.12 0.20 0.30 0.38 0.45 0.56 0.76 0.99 1.02 0.88 0.80 0.74 0.72 0.75 0.82 0.90 0.89 0.85 0.86 0.87 0.86 0.79 0.68 0.58 0.52 0.47 0.42 0.41 0.42 0.43 0.41 0.41 0.42 0.38 0.35", "LAK, whole hole": "0.00 0.00 0.00 0.00 0.01 0.03 0.08 0.18 0.31 0.46 0.59 0.70 0.80 0.94 0.93 0.76 0.69 0.66 0.60 0.60 0.67 0.74 0.73 0.66 0.65 0.66 0.62 0.57 0.50 0.42 0.36 0.34 0.34 0.33 0.33 0.35 0.36 0.34 0.35 0.35 0.31"}, "peaks_in_eV_(and_Mb)": {"r²SCAN, whole hole": "534.7 (1.00), 538.6 (0.78), 545.9 (0.36)", "r²SCAN, half a hole": "534.8 (1.04), 538.7 (0.91)", "LAK, whole hole": "534.7 (0.96), 538.7 (0.75), 545.9 (0.36)"}, "edge_eV": {"r²SCAN, whole hole": 531.86, "r²SCAN, half a hole": 531.75, "LAK, whole hole": 531.78}, "mean_energy_eV": {"r²SCAN, whole hole": 538.71, "r²SCAN, half a hole": 539.06, "LAK, whole hole": 538.69}}, "change_from_the_perfect_film_eV": {"edge": {"r²SCAN, whole hole": -0.29, "r²SCAN, half a hole": -0.37, "LAK, whole hole": -0.28}, "mean energy": {"r²SCAN, whole hole": 0.42, "r²SCAN, half a hole": 0.47, "LAK, whole hole": 0.41}}, "run_times": ["r²SCAN ground state, with core levels and field gradients, in VASP, 2 runs (173 to 174 atoms): 671 to 799 s each on 16 vCPUs (AMD EPYC, Intel Xeon).", "r²SCAN single point with a core hole, and its absorption at that density, in VASP, 2 runs (173 to 174 atoms): 2,376 to 2,478 s each on 16 vCPUs (AMD EPYC, Intel Xeon).", "r²SCAN single point with half a core hole, and its absorption at that density, in VASP, 2 runs (173 to 174 atoms): 2,840 to 4,169 s each on 16 vCPUs (Intel Xeon).", "LAK single point with a core hole, and its absorption at that density, in VASP, 2 runs (173 to 174 atoms): 2,338 to 3,394 s each on 16 vCPUs (Intel Xeon).", "LAK ground state, with core levels and field gradients, in VASP, 2 runs (173 to 174 atoms): 500 to 831 s each on 16 vCPUs (AMD EPYC, Intel Xeon)."]}